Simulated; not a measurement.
{"formula": "HfPdGa", "space_group": "P-62m", "property": "plasma frequency and Fermi velocity", "method": {"name": "r²SCAN", "program": "The DFT code and BoltzTraP2 26.3.1", "known_error": "In our tests on 28 metals, its plasma frequencies missed the measured ones by 13% in the median and were mostly too high, most of all in the magnets Fe and FeSn, at 1.7 and 2.6 times the measured."}, "notes": ["BoltzTraP2 interpolated the bands from 294 irreducible k-points. The sums over the Fermi surface are at 300 K, without spin–orbit coupling. The plasma frequency is Drude's, unscreened. All electrons are taken to have one mean free path λ, which isn't calculated. Correlations that make electrons heavier are left out.", "The remaining notes are on the crystal's structure and ground state.", "A measured crystal that otherwise matches it is reported with a distortion to a lower symmetry, which the calculated one lacks."], "caution": "Some of these results are doubtful; see the notes after them.", "structure": {"cell": {"a": 7.158, "c": 3.462}, "sites": [["Hf", "3f", 0.3958, 0, 0], ["Pd", "1a", 0, 0, 0], ["Pd", "2d", "1/3", "2/3", 0.5], ["Ga", "3g", 0.732, 0, 0.5]], "relaxed_in": "r²SCAN", "starting_structure": "a calculated one from the Alexandria database"}, "values": {"plasma_frequency_eV": 2.88, "rms_fermi_velocity_1e5_m_per_s": 4.63, "resistivity_times_mean_free_path_1e-16_ohm_m2": 27.8, "lowest_plasma_frequency_eV": 0.86, "highest_plasma_frequency_eV": 4.83, "resistivity_times_mean_free_path_along_best_axis_1e-16_ohm_m2": 9.83, "resistivity_times_mean_free_path_along_worst_axis_1e-16_ohm_m2": 313}, "ground_state": {"method": "r²SCAN", "program": "dft", "energy_above_hull_meV_per_atom": 13, "magnetic_order": "none"}, "notes_on_the_results": {"notes": ["The plasma frequency is 0.86 eV in the ab plane and 4.83 along c, with a root mean square of 2.88. On their own k-mesh, these sums have 0.25 states per eV and atom at the Fermi level.", "The resistivity times λ is 313 × 10⁻¹⁶ Ω m² in the ab plane and 9.83 along c, with a harmonic mean of 27.8.", "Its free electrons move almost only along one direction. Such a metal often opens a gap by a Peierls distortion, which needs a larger cell or less symmetry than the relaxation allows.", "The remaining notes are on the crystal's structure and ground state.", "The crystal lies 13 meV per atom above another structure of this formula, one built by analogy with a form of HfPdGe, in space group P2_1/m.", "Another structure of this formula, a measured one (COD 8102958) in space group P-62c, lies 8 meV per atom below the crystal."]}, "run_times": {"this_property": ["r²SCAN single point with band energies, 2 runs (9 atoms, 396 k-points): 48 s (bands at 56 k-points) and 70 s (bands at 120 k-points) on 4 vCPUs (Intel Xeon).", "r²SCAN single point with band energies, 3 runs (9 atoms, 396 k-points): from 28 s to 42 s (both of those: bands at 320 k-points) on 16 vCPUs (Intel Xeon), summing to 98 s.", "BoltzTraP2, band interpolation and Boltzmann transport, 3 runs (9 atoms, 5 bands): from 3 s (56 irreducible k-points) to 4 s (294 irreducible k-points) on 4 vCPUs (AMD EPYC), summing to 10 s.", "Together these used 35 vCPU-minutes."]}}